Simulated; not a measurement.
{"formula": "LiSrP", "space_group": "P6_3/mmc", "property": "surface energy and band edges", "of": {"face": "(1 0 -1 1)", "termination": "half a plane of Sr, with Li at 0.29 Å beneath it as cut"}, "method": {"name": "r²SCAN on a slab, with HSE06 for the band edges that are marked so", "program": "dft", "known_error": "In our tests on ten faces, ionisation energies were on average 0.4 eV off in HSE06 and 0.8 in r²SCAN, and up to 1.1 and 1.7 too low (MgO), and seven faces' affinities 0.3 and 0.4 eV off on average, and up to 0.9 and 1.2; the surface energy is untested."}, "notes": ["The band edges are the crystal's own, and leave out the face's states in the gap.", "The cut leaves half of one plane on each side, and a face that ends in a whole plane can have very different values.", "The slab is bare and stoichiometric. A learned potential (PET-OMat) chose its cut and starting positions, from which r²SCAN relaxed it, with its middle held. A reconstruction may have been missed.", "The remaining notes are on the crystal's structure and ground state.", "The gap in r²SCAN is typically 20 to 30% too narrow, by our tests."], "caution": "Some of these results are doubtful; see the notes after them.", "values": {"surface_energy_J_per_m2": 0.75, "ionisation_energy_eV": 2.44, "electron_affinity_eV": 0.7, "ionisation_energy_hse06_eV": 2.62, "electron_affinity_hse06_eV": 0.54, "gap_at_face_eV": 1.29, "empty_surface_states_below_conduction_bottom_eV": 0.46, "tensile_surface_stress_averaged_over_directions_N_per_m": 1.0, "outer_atoms_move_out_from_slab_middle_A": {"Sr": -0.32}}, "structure": {"cell": {"a": 4.373, "c": 8.047}, "sites": [["Li", "2c", "1/3", "2/3", 0.25], ["Sr", "2a", 0, 0, 0], ["P", "2d", "1/3", "2/3", 0.75]], "relaxed_in": "r²SCAN", "starting_structure": "a calculated one from the Materials Project", "slab": {"atoms": 84, "thickness_A": 24.0, "surface_cell": {"a": 8.75, "b": 9.16, "gamma": 76.2}}}, "ground_state": {"method": "r²SCAN", "program": "dft", "energy_above_hull_meV_per_atom": 0, "magnetic_order": "none"}, "notes_on_the_results": {"notes": ["Relaxing moves Li atoms by up to 1.8 Å, so the values are of a face that has rearranged, and may no longer end as it was cut.", "The lowest of the face's empty states lies only 1.16 eV under the vacuum level, and so may reach well outside the face.", "The cut breaks 12.9 Sr–P (3.23 Å) and 5.1 Li–P (2.52 Å) bonds per nm², besides 18.0 Li–Sr (3.23 Å) contacts, for the two new faces together."]}, "run_times": {"this_property": ["The learned potential PET-OMat, first guess at the structure, which DFT may not use (6 atoms): 9 s on 4 vCPUs (AMD EPYC).", "The learned potential PET-OMat, screening and relaxations of candidate slabs, 3 runs (at most 128 atoms): from 25 s (1 face) to 6.3 min (13 faces) on 16 vCPUs, summing to 8.0 min.", "r²SCAN relaxation in a fixed cell, 2 runs (cell with vacuum): 9 s (24 atoms, 8 k-points, 3 steps) and 25 s (60 atoms, 4 k-points, 5 steps) on 16 vCPUs (AMD EPYC).", "r²SCAN single point, 4 runs: from 3 s (6 atoms, 105 k-points) to 48 s (60 atoms, 9 k-points, cell with vacuum) on 4 vCPUs (Intel Xeon 6975P-C), summing to 81 s.", "r²SCAN relaxation in a fixed cell, 6 runs (cell with vacuum): from 11 s (24 atoms, 12 k-points, 6 steps) to 79 s (84 atoms, 4 k-points, 5 steps) on 16 vCPUs (Intel Xeon), summing to 3.4 min.", "r²SCAN single point, 5 runs (cell with vacuum): from 14 s (36 atoms, 15 k-points) to 57 s (84 atoms, 9 k-points) on 16 vCPUs (Intel Xeon), summing to 2.4 min.", "r²SCAN single point, 7 runs: from 15 s (12 atoms, 45 k-points) to 99 s (36 atoms, 15 k-points, cell with vacuum) on 4 vCPUs (Intel Xeon), summing to 4.3 min.", "r²SCAN single point with band energies, 4 runs (cell with vacuum): from 26 s (36 atoms, 15 k-points, bands at 26 k-points) to 3.3 min (84 atoms, 9 k-points, bands at 17 k-points) on 16 vCPUs (Intel Xeon), summing to 6.5 min.", "r²SCAN single point with band energies, 2 runs (6 atoms, bands at 1 k-point): 5 s (75 k-points) and 6 s (81 k-points) on 4 vCPUs (Intel Xeon).", "HSE06 single point with band energies (6 atoms, 81 k-points, bands at 1 k-point): 11 s on 16 vCPUs (Intel Xeon).", "HSE06 single point, 4 runs (cell with vacuum): from 42 s (24 atoms, 6 k-points) to 3.1 min (60 atoms, 4 k-points) on 16 vCPUs (Intel Xeon), summing to 5.8 min.", "Together these used 7.6 vCPU-hours.", "These runs were for 4 cuts of its faces together."]}}